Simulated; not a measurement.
{"formula": "AlTi3N2", "space_group": "P6_3/mmc", "property": "surface energy and work function", "of": {"face": "(1 0 -1 0)", "termination": "0.5 Al (out of AlTi), with Ti (out of TiN) at 0.86 Å, N (out of TiN) at 1.72 Å, Al0.5Ti (out of AlTi) at 2.58 Å and TiN at 3.44 Å beneath it as cut"}, "method": {"name": "r²SCAN on a slab", "program": "dft", "known_error": "In our r²SCAN tests, work functions were 0.2 eV too low on average and up to 0.7 (37 faces of 16 crystals), and five elements' mean surface energies within 21% of measurement; compounds' are untested."}, "notes": ["The surface stress is rough: in our test on one face of a metal, it went from 0.8 to 1.9 N/m with the mesh and the thickness.", "The cut isn't flat, but goes round some atoms.", "The cut breaks 36.3 Ti–Ti (2.95 to 2.98 Å), 14.5 Ti–N (2.07 to 2.12 Å), 7.3 Al–Al (2.98 Å) and 7.3 Al–Ti (2.82 Å) bonds per nm², for the two new faces together.", "The slab is bare and stoichiometric. A learned potential (PET-OMat) chose its cut and starting positions, from which r²SCAN relaxed it. A reconstruction may have been missed, and no other thickness was tried."], "structure": {"cell": {"a": 2.981, "c": 18.476}, "sites": [["Al", "2b", 0, 0, 0.25], ["Ti", "2a", 0, 0, 0], ["Ti", "4f", "1/3", "2/3", 0.1294], ["N", "4f", "1/3", "2/3", 0.5673]], "relaxed_in": "r²SCAN", "starting_structure": "a calculated one, made by putting other elements into a structure from the Materials Project or the Crystallography Open Database and relaxing it with the learned potential PET-OMat", "slab": {"atoms": 48, "thickness_A": 10.3, "surface_cell": {"a": 2.98, "b": 18.48, "gamma": 90.0}}}, "values": {"surface_energy_J_per_m2": 1.79, "work_function_eV": 3.65, "tensile_surface_stress_averaged_over_directions_N_per_m": 1.7, "outer_atoms_move_out_from_slab_middle_A": {"Al": -0.25}}, "ground_state": {"method": "r²SCAN", "program": "dft", "energy_above_hull_meV_per_atom": 15, "magnetic_order": "none"}, "run_times": {"this_property": ["The learned potential PET-OMat, first guess at the structure, which DFT may not use (12 atoms): 7 s on 4 vCPUs (AMD EPYC).", "The learned potential PET-OMat, screening and relaxations of candidate slabs, 4 runs: from 20 s (at most 112 atoms, 1 face) to 3.1 min (at most 112 atoms, 13 faces) on 16 vCPUs, summing to 5.8 min.", "r²SCAN relaxation in a fixed cell (48 atoms, 26 k-points, cell with vacuum, 6 steps): 2.8 min on 4 vCPUs (Intel Xeon 6975P-C).", "r²SCAN single point, 3 runs: from 64 s (12 atoms, 1,482 k-points) to 97 s (48 atoms, 57 k-points, cell with vacuum) on 4 vCPUs, summing to 3.8 min.", "r²SCAN relaxation in a fixed cell, 2 runs (cell with vacuum, 5 steps): 10 s (12 atoms, 169 k-points) and 99 s (48 atoms, 26 k-points) on 16 vCPUs (Intel Xeon).", "r²SCAN single point, 2 runs (12 atoms): 27 s (1,444 k-points) and 31 s (361 k-points, cell with vacuum) on 4 vCPUs (Intel Xeon).", "r²SCAN single point (48 atoms, 57 k-points, cell with vacuum): 2.2 min on 16 vCPUs (Intel Xeon).", "Together these used 3.1 vCPU-hours.", "These runs were for 3 cuts of its faces together."]}}